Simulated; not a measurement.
{"formula": "CaY2", "space_group": "I4/mmm", "property": "orbital make-up of the electronic states", "method": {"name": "r²SCAN, with Löwdin's projections of the states", "program": "our DFT code", "known_error": "In our tests on 61 crystals, our DFT code and VASP agreed within 0.05 eV on a centre and 1 point on a share nine times in ten, but another choice of orbitals often changes a share by 10 to 60% of itself, and typically moves a centre by 0.1 eV, or by 0.3 for an early metal's d and 0.7 for a metal's p."}, "notes": ["Our DFT code projects the states on free atoms' orbitals, made orthogonal by Löwdin's method, and our own script averages over energy, so counts and shares are approximate.", "A shell's centre is the mean energy of the middle 80% of its filled states, over all its element's atoms, and its marks are the means around their 10% and 90% points. Its count includes its share of the bonds, so a formally empty shell has one too.", "Energies are from the Fermi level, and states are counted down to −17 eV. A shell may have gaps between its marks, so its centre is a mean and needn't be a level. Weight in a distant band can pull a mark far out, and the centre too.", "Densities of states are of both spins, and are converged to about 5%, except beside narrow peaks and in dips. Those at the Fermi level are averaged over about 0.1 eV, so beside a steep edge they take in its tail.", "The rest of the states lies in shells that aren't named, such as most elements' outer s, or in no orbital, as between the atoms. Most metals' empty p shells aren't projected on, so their neighbours' counts and shares take in part of that weight.", "The empty d shell of Ca is projected on for the shares, and not for the counts.", "The d shells of Ca and Y are wide enough to take in part of the neighbours' states, so their weight in the filled states and at the Fermi level can be too high.", "The remaining notes are on the crystal's structure and ground state.", "r²SCAN can give a metal moments that are too large, or that the real one lacks, and can choose the wrong order."], "caution": "The crystal's structure or ground state is in some doubt; see the notes after the results.", "structure": {"cell": {"a": 3.78, "c": 15.215}, "sites": [["Ca", "2a", 0, 0, 0], ["Y", "4e", 0, 0, 0.3227]], "relaxed_in": "r²SCAN", "starting_structure": "a calculated one from the Alexandria database"}, "values": {"filled_shells": {"Y 4d": {"electrons_per_atom": 2.1, "centre_eV": -0.8, "lower_mark_eV": -1.8, "upper_mark_eV": -0.2}}, "states_at_the_fermi_level_per_eV_per_atom": 0.97, "mean_states_per_eV_per_atom_in_ranges_from_the_fermi_level": {"−1.5 to 0 eV": 1.12, "−0.3 to 0 eV": 1.24, "0 to 0.3 eV": 1.02, "0 to 1.5 eV": 1.63}, "shares_at_the_fermi_level_percent": {"Y 4d": 69, "Ca 3d": 15, "the rest": 17}, "states_at_the_fermi_level_per_eV_per_atom_of_its_element": {"Ca 3d": 0.43, "Y 4d": 1.0}}, "ground_state": {"method": "r²SCAN", "program": "our DFT code", "energy_above_hull_meV_per_atom": 96, "magnetic_order": "ferromagnetic"}, "notes_on_the_results": {"notes": ["Within 1.5 eV of the Fermi level the density of states, per eV and atom and averaged over about 0.1 eV, is highest (2.22) at +1.10 eV. Within 1.5 eV of the Fermi level it is lowest (0.71) at the lower end of that range.", "The remaining notes are on the crystal's structure and ground state.", "Another structure of this formula, one built by analogy in space group C2/m, lies 43 meV per atom below the crystal."]}, "run_times": {"this_property": ["Our DFT code, r²SCAN single point with density of states, 2 runs (3 atoms, 10×10×10 k-mesh, 18×18×18 k-mesh for the density of states, spin-polarised): 21 to 25 s each on 16 vCPUs.", "Of these, the runs added for the analysis of the shells (methods run: r²SCAN) used 5.6 vCPU-minutes.", "Of these, the runs added for the analysis of the Fermi level (methods run: r²SCAN) used 6.7 vCPU-minutes.", "A calculation may also rest on runs that weren't added for it."]}}